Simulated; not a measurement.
{"reaction": "SnMe3(OEt) → SnMe2(OEt) + Me", "what": "Loss of Me from ethoxotrimethyltin as a radical, in the gas", "ligands": {"Me": "methyl", "OEt": "ethoxo"}, "about": "Each species is calculated as one uncharged molecule in vacuum, in its lowest form found, whatever its form in a real solid, liquid or vapour. Molecules are chosen to fill series, and some have never been made.", "series": ["Loss of Me from MMe3(OEt) as a radical, in the gas", "Loss of X from Sn(OEt)X3 as a radical, in the gas", "Loss of Me from SnMe3Z as a radical, in the gas"], "method": {"program": "The DFT code, in Gaussian basis sets, with all electrons and scalar relativity (X2C).", "structures": "Shapes, conformers and spins were searched with the learned potential OrbMol-v2. The lowest few of each spin were then relaxed in PBE0-D3(BJ), which also gave the harmonic vibrations. That used x2c-TZVPPall on C and H, and the energies' basis on other atoms.", "energies": "Single points on those structures, each with a search for lower electronic states, in x2c-TZVPPall (quadruple zeta from K on) with added diffuse functions, and with no counterpoise correction. Open shells are unrestricted, and so is a singlet where that lowers it. Each species has the spin that is lowest in ωB97M-V, which is the main method. ωB97M(2) is a double hybrid.", "CCSD(T)": "On restricted Hartree–Fock orbitals, in x2c-TZVPPall, plus MP2's change on going to x2c-QZVPPall with added diffuse functions. Hf to Hg instead have cc-pwCVTZ-PP and cc-pwCVQZ-PP, with core potentials. The valence is correlated, with any shells just under it, and the rest is frozen. It isn't extrapolated to a complete basis.", "thermal_terms": "An ideal gas at 1 bar, of rigid rotors with PBE0-D3(BJ)'s unscaled harmonic vibrations. The entropy of modes under about 100 cm⁻¹ is damped by Grimme's formula. Only one conformer counts, so entropies and free energies of floppy molecules are rough. All the methods share these terms, and the spin–orbit shift.", "charges_and_bond_orders": "Intrinsic charges and spin populations come from the DFT code's own form of intrinsic atomic orbitals, and bond orders are Wiberg–Mayer indices in similar orbitals.", "spin_orbit_coupling": "Its shift is that of self-consistent two-component PBE0, in a triple-zeta basis with spin–orbit core potentials on heavy atoms. A light degenerate radical has its first-order lowering instead, and a free F, Cl or Br atom has its hydride's shift plus that lowering (an atom's from the DFT code's built-in PBE atom)."}, "check_against_measurements": "On 36 measured main-group bond enthalpies (nearly all to H, halogens or alkyls, and none of them to Ga or In), ωB97M-V is off by a mean of 10 kJ/mol (3.1%), and passes the marks that were set beforehand. Its changes between like molecules are 18% off, and 40 of the 40 clear ones have the right sign. The other methods' mean errors are PBE0-D3(BJ) 4.7% on 39, r²SCAN-D4 5.4% on 39, ωB97M(2) 3.3%, CCSD(T) 3.3% on 38. Cases that the two ωB97M functionals were probably fitted to don't count for those.", "check_of_the_search": "Of 139 random reactions that were searched again, with 2.5 times the effort and other random starts, 0 of 263 species and 2 of 32 saddles came out over 4 kJ/mol lower. The largest fall in a barrier was 41 kJ/mol (13%). The reaction enthalpies moved by a mean of 0.1 kJ/mol (0.04%). That leaves out 1 whose repeat hadn't ended.", "products_less_reactants": {"enthalpy_at_298_K_kJ_per_mol": {"ωB97M-V": 288.8, "PBE0-D3(BJ)": 278.1, "r²SCAN-D4": 257.3, "ωB97M(2)": 293.5, "CCSD(T)": 290.0}, "agreement": "The 5 values agree on its sign. They span 36 kJ/mol, or 13% of ωB97M-V's.", "its_parts_kJ_per_mol": {"ωB97M-V electronic energy": 303.3, "spin–orbit shift": -0.2, "PBE0-D3(BJ) zero-point energy": -17.8, "heating to 298 K": 3.5}, "PBE0-D3(BJ)_entropy_at_298_K_J_per_mol_K": 157, "ωB97M-V_Gibbs_energy_at_1_bar_kJ_per_mol": {"298 K": 242, "500 K": 209, "700 K": 175}, "D3(BJ)_dispersion's_part_of_PBE0's_value_kJ_per_mol": 5.9}, "the_broken_bond_in_PBE0-D3(BJ)": {"ligand": "Me", "distances_Å": {"Sn–C": 2.142}, "bond_order": 0.85, "relaxed_force_constant_N_per_m": 213, "ligand's_intrinsic_charge_e": -0.29, "ligand's_Bader_charge_e": -0.38, "electronic_energy_to_part_the_unrelaxed_fragments_kJ_per_mol": 327, "their_relaxation_afterwards_kJ_per_mol": {"the rest": -3, "the ligand": -32}}, "ceilings_on_the_rate": {"method": "A rough ceiling, as no path was searched: the equilibrium constant, times the rate at which the two products would rejoin if every collision of hard spheres 5 Å across did so, and at most kT/h. A barrier to rejoining, a change of spin or the need to line up makes the real rate lower, perhaps by powers of ten. It's the forward rate alone, in the high-pressure limit, so a small molecule at a reactor's pressure can be far slower, and a surface far faster. The rates aren't checked against measurements, and an error of 10 kJ/mol changes one 8-fold at 300 °C. The methods share their entropies, whose error can be tenfold too, and isn't in the spread.", "200 °C": {"log10_of_the_rate_per_s": {"ωB97M-V": -13.5, "PBE0-D3(BJ)": -12.3, "r²SCAN-D4": -10.0, "ωB97M(2)": -14.0, "CCSD(T)": -13.6}, "spread_across_methods_in_powers_of_ten": 4.0, "in_ωB97M-V": {"set_by": "the products' parting", "ΔH_kJ_per_mol": 289, "log10_of_the_prefactor_of_exp(−ΔH/RT)_per_s": 18.4}}, "300 °C": {"log10_of_the_rate_per_s": {"ωB97M-V": -7.9, "PBE0-D3(BJ)": -7.0, "r²SCAN-D4": -5.1, "ωB97M(2)": -8.4, "CCSD(T)": -8.0}, "spread_across_methods_in_powers_of_ten": 3.3, "in_ωB97M-V": {"set_by": "the products' parting", "ΔH_kJ_per_mol": 288, "log10_of_the_prefactor_of_exp(−ΔH/RT)_per_s": 18.3}}, "400 °C": {"log10_of_the_rate_per_s": {"ωB97M-V": -4.0, "PBE0-D3(BJ)": -3.2, "r²SCAN-D4": -1.6, "ωB97M(2)": -4.4, "CCSD(T)": -4.1}, "spread_across_methods_in_powers_of_ten": 2.8, "in_ωB97M-V": {"set_by": "the products' parting", "ΔH_kJ_per_mol": 287, "log10_of_the_prefactor_of_exp(−ΔH/RT)_per_s": 18.3}}}, "species": [{"species": "SnMe3(OEt)", "name": "ethoxotrimethyltin", "formula": "C5H14OSn", "spin": "singlet", "starts_relaxed": {"by the learned potential": 32, "by DFT, until clearly higher": 3}, "in_PBE0-D3(BJ)": {"bonds_to_the_centre": [{"ligand": "Me", "count": 3, "distances_Å": {"Sn–C": 2.142}, "bond_order": 0.85, "relaxed_force_constant_N_per_m": 213, "ligand's_intrinsic_charge_e": -0.29}, {"ligand": "OEt", "count": 1, "distances_Å": {"Sn–O": 1.985}, "bond_order": 0.69, "relaxed_force_constant_N_per_m": 294, "ligand's_intrinsic_charge_e": -0.52}], "angles_degrees": {"C–Sn–C": [112, 114], "C–Sn–O": [102, 107]}, "centre's_charge_e": {"intrinsic": 1.38, "Bader": 1.81}, "dipole_moment_D": 1.96, "highest_filled_level_eV": -6.96, "orbital_gap_eV": 6.52, "zero_point_energy_kJ_per_mol": 465.6, "entropy_at_298_K_J_per_mol_K": 475, "strongest_harmonic_infrared_bands_[cm⁻¹,km/mol]": [[621, 57], [780, 178], [1106, 62], [1146, 160], [2950, 67]], "atoms_Å": "Sn 0.000 0.000 0.000; C -1.917 -0.956 0.014; H -1.916 -1.802 0.701; H -2.157 -1.313 -0.987; H -2.686 -0.251 0.331; C 0.444 0.943 1.871; H -0.379 1.593 2.168; H 1.350 1.540 1.775; H 0.595 0.194 2.649; C 1.576 -1.218 -0.761; H 1.748 -2.079 -0.115; H 1.312 -1.569 -1.758; H 2.491 -0.632 -0.824; C -0.908 3.444 -2.366; C -1.049 2.467 -1.221; O -0.096 1.447 -1.356; H -1.054 2.934 -3.319; H -1.643 4.249 -2.285; H 0.091 3.884 -2.366; H -0.926 3.005 -0.268; H -2.072 2.057 -1.219"}}, {"species": "SnMe2(OEt)", "name": "ethoxodimethyltin", "formula": "C4H11OSn", "spin": "doublet", "⟨S²⟩_in_ωB97M-V": 0.753, "starts_relaxed": {"by the learned potential": 32, "by DFT, until clearly higher": 3}, "in_PBE0-D3(BJ)": {"bonds_to_the_centre": [{"ligand": "Me", "count": 1, "distances_Å": {"Sn–C": 2.159}, "bond_order": 0.91, "relaxed_force_constant_N_per_m": 190, "ligand's_intrinsic_charge_e": -0.25}, {"ligand": "Me", "count": 1, "distances_Å": {"Sn–C": 2.17}, "bond_order": 0.88, "relaxed_force_constant_N_per_m": 182, "ligand's_intrinsic_charge_e": -0.27}, {"ligand": "OEt", "count": 1, "distances_Å": {"Sn–O": 1.992}, "bond_order": 0.77, "relaxed_force_constant_N_per_m": 278, "ligand's_intrinsic_charge_e": -0.47}], "angles_degrees": {"C–Sn–C": [112], "C–Sn–O": [100, 104]}, "centre's_charge_e": {"intrinsic": 0.99, "Bader": 1.34}, "centre's_intrinsic_spin_population": 0.69, "dipole_moment_D": 1.5, "highest_filled_level_eV": -5.53, "orbital_gap_eV": 2.8, "zero_point_energy_kJ_per_mol": 369.6, "entropy_at_298_K_J_per_mol_K": 437, "strongest_harmonic_infrared_bands_[cm⁻¹,km/mol]": [[524, 65], [1144, 157], [2973, 66], [3033, 48], [3106, 57]], "atoms_Å": "Sn 0.000 0.000 0.000; C 1.301 -1.696 -0.305; H 2.224 -1.368 -0.778; H 0.779 -2.390 -0.966; H 1.526 -2.182 0.643; C -1.961 -0.597 0.713; H -1.867 -1.062 1.694; H -2.622 0.265 0.785; H -2.373 -1.317 0.003; C -1.334 2.739 -1.823; C -1.424 1.296 -2.277; O -0.312 0.532 -1.894; H -0.416 3.198 -2.193; H -1.327 2.804 -0.730; H -2.186 3.317 -2.188; H -2.360 0.853 -1.905; H -1.476 1.261 -3.371"}}, {"species": "Me", "name": "methyl radical", "formula": "CH3", "smiles": "[CH3]", "spin": "doublet", "⟨S²⟩_in_ωB97M-V": 0.753}], "run_times": ["search over shapes, conformers and spins, with the learned potential OrbMol-v2, 3 runs (4 to 21 atoms): 14 to 119 s each on 4 vCPUs (AMD EPYC).", "PBE0-D3(BJ) relaxations and vibrations, in the DFT code, 2 runs (17 to 21 atoms): 245 to 301 s each on 8 vCPUs (AMD EPYC).", "single points in four functionals, with PBE0's charges and bond orders, in the DFT code, 2 runs (17 to 21 atoms): 74 to 113 s each on 8 vCPUs (AMD EPYC).", "PBE0-D3(BJ) relaxations and vibrations, in the DFT code (4 atoms): 14 s on 4 vCPUs (Intel Xeon).", "single points in four functionals, with PBE0's charges and bond orders, in the DFT code (4 atoms): 15 s on 4 vCPUs (AMD EPYC).", "PBE0 single points without and with spin–orbit coupling, in the DFT code (21 atoms): 14 s on 8 vCPUs (AMD EPYC).", "CCSD(T) in a triple-zeta basis, and MP2 in a quadruple-zeta one, in the DFT code (21 atoms): 280 s on 32 vCPUs (Intel Xeon).", "PBE0 single points without and with spin–orbit coupling, in the DFT code, 2 runs (4 to 17 atoms): 3 to 97 s each on 4 vCPUs (AMD EPYC).", "CCSD(T) in a triple-zeta basis, and MP2 in a quadruple-zeta one, in the DFT code (17 atoms): 1,094 s on 16 vCPUs (AMD EPYC).", "CCSD(T) in a triple-zeta basis, and MP2 in a quadruple-zeta one, in the DFT code (4 atoms): 4 s on 4 vCPUs (AMD EPYC).", "PBE0-D3(BJ) single points of the two unrelaxed fragments, in the DFT code (17 atoms): 13 s on 4 vCPUs (AMD EPYC)."]}